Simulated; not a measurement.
{"formula": "C15H7N3S2", "space_group": "P2_1/m", "property": "relaxed structure and formation energy", "method": {"name": "r²SCAN+rVV10", "program": "dft", "known_error": "On molecular and organic crystals with hydrogen in our tests, none with a Hubbard U, it put 14 formation energies 0.1 eV per atom below their measured enthalpies, and made volumes 5% too small, on average. Its competing phases and elements may have used any of our builds. Put on one zero, their energies agreed within 0.13 meV per atom in nine of ten, but about one magnetic run in fifty ended in another state."}, "notes": ["The hull is built from a list of measured and predicted phases of these elements, in the same method. Most of those were relaxed by a learned potential and then loosely by DFT, which in a few left the potential's cell as it was.", "The formation energy leaves out zero-point energy, which matters with so much hydrogen.", "The cohesive energy is relative to free atoms, and not to free molecules.", "An organic compound can lie far above the hull and still keep, since its bonds change only over high barriers.", "The groups are judged by their atoms' distances, and leave out bonds to metals.", "A label such as C1 counts that element's sites, in the structure's order.", "The formation energy is relative to graphite, H₂ molecules, N₂ molecules and orthorhombic S₈.", "Our list of phases has no other structure of this formula, so none was compared."], "caution": "Some of these results are doubtful; see the notes after them.", "values": {"formation_energy_eV_per_atom": 0.219, "energy_above_hull_meV_per_atom": 361, "cohesive_energy_eV_per_atom": 5.43, "band_gap_eV": 1.9, "gap_is_direct": false, "least_direct_gap_eV": 1.92, "density_g_per_cm3": 1.48, "volume_Å3_per_atom": 12.18, "magnetic_order": "none", "covalent_groups_of_non_metals_per_formula_unit": {"C15H7N3S2": 1}, "dimensions_of_bonding": 0, "is_polar": false, "nearest_neighbours_Å": {"C–H": 1.08, "C–N": 1.16, "C–C": 1.34, "C–S": 1.71}, "neighbours": {"C1, C5 and C9": "1 N at 1.16 Å and 1 C at 1.41 to 1.42 Å (N–C–C 173 to 179°)", "C2 and C11": "1 H at 1.08 Å, 1 C at 1.34 Å and 1 S at 1.72 Å (C–C–S 116 to 117°)", "C3": "1 C at 1.42 Å and 2 S at 1.71 and 1.72 Å", "C4, C6, C7 and C8": "3 C at 1.40 to 1.49 Å", "C10, C12 and C13": "1 H at 1.08 to 1.09 Å and 2 C at 1.39 to 1.40 Å (C–C–C 120°)", "H1, H2, H3, H4 and H5": "1 C at 1.08 to 1.09 Å", "N1, N2 and N3": "1 C at 1.16 Å", "S1 and S2": "2 C at 1.71 to 1.72 Å (96 to 97° apart)"}, "lowest_mixture_of_other_formulas": [{"formula": "C", "share_of_atoms": 0.525}, {"formula": "(NH4)2S5", "space_group": "P2_1/c", "share_of_atoms": 0.185, "formation_energy_eV_per_atom": -0.3, "structure_is_from": "the Materials Project"}, {"formula": "C3H6N6", "space_group": "P2_1/c", "share_of_atoms": 0.154, "formation_energy_eV_per_atom": -0.23}, {"formula": "(NH4)2S", "space_group": "Fm-3m", "share_of_atoms": 0.136, "formation_energy_eV_per_atom": -0.377, "structure_is_from": "OQMD"}], "energy_above_that_mixture_meV_per_atom": 361}, "structure": {"cell": {"a": 10.231, "b": 6.633, "c": 10.536, "beta": 113.03}, "sites": [["C", "2e", 0.0126, 0.25, 0.3985], ["C", "2e", 0.0141, 0.25, 0.8583], ["C", "2e", 0.0657, 0.25, 0.6395], ["C", "2e", 0.1198, 0.25, 0.534], ["C", "2e", 0.2397, 0.25, 0.3053], ["C", "2e", 0.2644, 0.25, 0.554], ["C", "2e", 0.3164, 0.25, 0.4497], ["C", "2e", 0.3783, 0.25, 0.695], ["C", "2e", 0.465, 0.25, 0.4878], ["C", "2e", 0.6167, 0.25, 0.9422], ["C", "2e", 0.8858, 0.25, 0.754], ["C", "4f", 0.4435, 0.5687, 0.1197], ["C", "4f", 0.4375, 0.0677, 0.7572], ["H", "2e", 0.0363, 0.25, 0.9676], ["H", "2e", 0.7098, 0.25, 0.0384], ["H", "2e", 0.7843, 0.25, 0.7633], ["H", "4f", 0.3969, 0.0728, 0.0722], ["H", "4f", 0.3915, 0.5728, 0.707], ["N", "2e", 0.1895, 0.25, 0.1858], ["N", "2e", 0.5865, 0.25, 0.5165], ["N", "2e", 0.9185, 0.25, 0.2917], ["S", "2e", 0.1593, 0.25, 0.8142], ["S", "2e", 0.8846, 0.25, 0.5908]], "relaxed_in": "r²SCAN+rVV10", "before_relaxation": {"source": "a measured one from the Crystallography Open Database", "space_group": "P2_1/m", "cell": {"a": 10.332, "b": 6.883, "c": 10.983, "beta": 116.71}, "sites": [["C", "2e", 0.001, 0.25, 0.3994], ["C", "2e", 0.039, 0.25, 0.852], ["C", "2e", 0.0738, 0.25, 0.6357], ["C", "2e", 0.1188, 0.25, 0.5334], ["C", "2e", 0.2178, 0.25, 0.3065], ["C", "2e", 0.2641, 0.25, 0.5511], ["C", "2e", 0.3059, 0.25, 0.4494], ["C", "2e", 0.3868, 0.25, 0.693], ["C", "2e", 0.4587, 0.25, 0.4863], ["C", "2e", 0.6257, 0.25, 0.9439], ["C", "2e", 0.9064, 0.25, 0.7509], ["C", "4f", 0.4339, 0.5821, 0.1184], ["C", "4f", 0.446, 0.0774, 0.7555], ["H", "2e", 0.064, 0.25, 0.938], ["H", "2e", 0.713, 0.25, 0.034], ["H", "2e", 0.82, 0.25, 0.757], ["H", "4f", 0.407, 0.021, 0.088], ["H", "4f", 0.409, 0.534, 0.717], ["N", "2e", 0.159, 0.25, 0.1917], ["N", "2e", 0.5763, 0.25, 0.5097], ["N", "2e", 0.9004, 0.25, 0.2955], ["S", "2e", 0.1798, 0.25, 0.8093], ["S", "2e", 0.8906, 0.25, 0.59]]}}, "measured": ["The calculation began from the structure of COD 4024122 (Journal of Organic Chemistry, 2007, doi:10.1021/jo070694v)."], "notes_on_the_results": {"notes": ["DFT reaches this structure both by itself and after a learned potential has taken the relaxation's first steps. No distortion of lower symmetry was looked for, except any that an order of spins or orbitals brings, so the crystal may be unstable against one.", "Its volume ends 6% smaller than in the measured structure from which it began. The calculation leaves out thermal and zero-point expansion.", "The strongest bonds, judged by their lengths, form separate C₁₅H₇N₃S₂ groups, and the shortest contact between those is H–N at 2.22 Å. Between atoms other than H it is N–S at 2.84 Å.", "No moments survive from a start with parallel spins.", "The band gap is indirect, from the zone-boundary point k = (0.5, 0, 0) to a point near k = (0.27, 0.03, 0.07). At their nearest, the two edges' k-points lie 0.14 Å⁻¹ apart. The least direct gap lies at the zone-boundary point k = (0.5, 0, 0). Here k is in the reciprocal axes of the conventional cell.", "In our tests on crystals of molecules, so narrow a gap in r²SCAN+rVV10 was typically 25 to 40% narrower than HSE06's, which may itself be too narrow."]}, "run_times": {"relaxation_and_ground_state": ["The learned potential PET-MAD, first guess at the structure, which DFT may not use (54 atoms): 30 s on 4 vCPUs (AMD EPYC).", "r²SCAN+rVV10 single point, 2 runs (54 atoms, 18 k-points, spin-polarised): 10 to 11 s each on 16 vCPUs (AMD EPYC).", "r²SCAN+rVV10 relaxation, 5 runs (54 atoms): from 7 s (12 k-points, 4 steps) to 28 s (18 k-points, 16 steps) on 16 vCPUs (AMD EPYC), summing to 76 s.", "r²SCAN+rVV10 single point with band energies, 3 runs (54 atoms, 18 k-points): from 8 s (bands at 17 k-points) to 14 s (bands at 43 k-points) on 16 vCPUs (AMD EPYC), summing to 36 s.", "Together these used 37 vCPU-minutes."]}}